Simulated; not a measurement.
{"formula": "RbAgTiBr6", "space_group": "P312", "property": "band gap", "method": {"name": "HSE06, without phonons or spin–orbit coupling, but for the values that name the coupling", "program": "dft", "known_error": "In our tests on nine compounds of Cu with an early transition metal, HSE06 was usually too wide, by 0.3 eV on average, and in two such oxides of Ag it was within 0.25."}, "notes": ["HSE06's band edges were sought on its k-mesh, at points where the ground state's bands lie at or near their edges, and where its own levels pointed to a narrower gap. So a place that symmetry doesn't fix is usually taken from those bands, and is only rough.", "Coordinates of k are in the reciprocal axes of the conventional cell."], "values": {"band_gap_eV": 2.04, "gap_type": "indirect", "valence_top_at": "near k = (0, 0, 0.33)", "conduction_bottom_at": "Γ", "least_direct_gap_eV": 2.08, "least_direct_gap_at": "near k = (0, 0, 0.13)", "band_gap_with_spin_orbit_eV": 2.02}, "structure": {"cell": {"a": 7.093, "c": 6.997}, "sites": [["Rb", "1a", 0, 0, 0], ["Ag", "1d", "1/3", "2/3", 0.5], ["Ti", "1f", "2/3", "1/3", 0.5], ["Br", "6l", 0.3924, 0.0336, 0.7109]], "relaxed_in": "r²SCAN+rVV10", "starting_structure": "a calculated one from the Alexandria database"}, "ground_state": {"method": "r²SCAN+rVV10", "program": "dft", "energy_above_hull_meV_per_atom": 77, "band_gap_eV": 1.06, "magnetic_order": "none"}, "notes_on_the_results": {"notes": ["At their nearest, the two edges' k-points lie 0.30 Å⁻¹ apart.", "The gap with spin–orbit coupling is HSE06's, less the 0.02 eV that the coupling takes from the gap in r²SCAN on this structure.", "The remaining notes are on the crystal's structure and ground state.", "The crystal's relaxation began in space group C2 with 9 atoms in the primitive cell, and ended within 0.03 Å of the higher symmetry of space group P312."]}, "run_times": {"this_property": ["HSE06 single point with band energies (9 atoms, 4×4×4 k-mesh, bands at 5 k-points): 36 s on 16 vCPUs (Intel Xeon).", "r²SCAN single point, 2 runs (9 atoms): 18 s (32 k-points) and 25 s (128 k-points) on 4 vCPUs (Intel Xeon).", "r²SCAN single point with band energies (9 atoms, 32 k-points, bands at 77 k-points): 11 s on 16 vCPUs (Intel Xeon).", "r²SCAN single point with band energies (9 atoms, 32 k-points, bands at 25 k-points): 19 s on 4 vCPUs (Intel Xeon).", "r²SCAN+SOC single point with band energies (9 atoms, 32 k-points, with a search for the band edges over many further k-points): 44 s on 16 vCPUs (Intel Xeon).", "Together these used 28 vCPU-minutes.", "Of these, the runs added for a study of the band edges with spin–orbit coupling (methods run: r²SCAN, r²SCAN+SOC) used 19 vCPU-minutes.", "A calculation may also rest on runs that weren't added for it."]}}